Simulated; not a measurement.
{"formula": "Sr2InTaO6", "space_group": "P2_1/c", "property": "refractive index and optical absorption", "method": {"name": "r²SCAN by independent particles, moved to HSE06's gap, without excitons, local fields, phonons or spin–orbit coupling", "program": "dft", "known_error": "In our tests on 54 crystals with direct gaps over 1.2 eV, it missed the refractive index measured below the gap by 3% on average, while Abbe numbers were about a quarter too high, and absorption near the edge was often only half the measured."}, "notes": ["The onsets share the error of HSE06's gap. In our tests on 35 oxides of early transition metals to which it gave over 4 eV, HSE06's gap was always wider than the measured one, mostly an edge of absorption, by 1.0 eV on average.", "Coordinates of k are in the reciprocal axes of the conventional cell.", "The remaining notes are on the crystal's structure and ground state.", "In a wide-gap oxide of Ti, V, Nb, Ta, Mo or W, the gap in r²SCAN is typically 0 to 15% below the measured edge of absorption, by our tests."], "values": {"refractive_index_at_long_wavelengths": 1.97, "electronic_permittivity": 3.88, "refractive_index_at_589_nm": 2.01, "birefringence_at_long_wavelengths": 0.008, "birefringence_at_589_nm": 0.009, "abbe_number": 39, "onset_of_direct_absorption_at_1_per_μm_eV": 6.17, "onset_above_band_gap_eV": 0.3, "onset_of_direct_absorption_at_10_per_μm_eV": 6.3, "direct_absorption_at_589_nm_per_μm": 0, "efficiency_of_an_ideal_solar_cell_0.5_μm_thick_by_direct_absorption_percent": 0.0}, "structure": {"cell": {"a": 5.734, "b": 5.766, "c": 9.934, "beta": 125.18}, "sites": [["Sr", "4e", 0.2554, 0.0295, 0.7496], ["In", "2a", 0, 0, 0], ["Ta", "2d", 0.5, 0, 0.5], ["O", "4e", 0.1918, 0.016, 0.2606], ["O", "4e", 0.2613, 0.7059, 0.0349], ["O", "4e", 0.333, 0.2259, 0.0372]], "relaxed_in": "r²SCAN", "starting_structure": "a measured one from the Crystallography Open Database"}, "ground_state": {"method": "r²SCAN", "program": "dft", "energy_above_hull_meV_per_atom": 0, "magnetic_order": "none"}, "notes_on_the_results": {"notes": ["Every transition is moved up by 1.08 eV, which makes the least direct gap 6.00 eV, as in HSE06. The band gap in HSE06 is 5.88 eV, and without phonons nothing is absorbed between the two.", "The transition across r²SCAN's least direct gap, at the zone-boundary point k = (0.5, 0.5, −0.5), is forbidden or nearly so: its Kane energy 2|p|²/m is under 0.01 eV. The first transition at that point whose mean Kane energy is 1 eV or more lies 0.56 eV higher.", "The polarisations' onsets lie close together: their spread, from where one reaches 1 per μm to where all do, is 0.04 eV.", "Up to 13 eV, the mean ε₂, smoothed, has peaks of 6.7 at 7.2 eV, 4.0 at 9.9 eV and 4.2 at 12.0 eV."]}, "run_times": {"this_property": ["HSE06 single point with band energies (20 atoms, 24 k-points, bands at 6 k-points): 1.8 min on 16 vCPUs (AMD EPYC).", "r²SCAN single point with independent-particle optics, 2 runs (20 atoms, 72 k-points): 36 s (1 k-point for the optics, 68 empty bands) and 9.7 min (89 empty bands) on 4 vCPUs (Intel Xeon).", "Together these used 70 vCPU-minutes."]}}